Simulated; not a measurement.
{"formula": "C14H17NO2S3", "space_group": "P-1", "property": "spin–orbit splittings at the band edges", "method": {"name": "r²SCAN with spin–orbit coupling", "program": "dft", "known_error": "In our tests on 11 semiconductors with no atom heavier than tellurium, r²SCAN's split-off energies were typically 5% under the measured ones (in Carrier and Wei, arXiv:cond-mat/0403409), while its gaps are usually too narrow, and its spin splittings have had only one test against measurement (Sakano et al., arXiv:1205.3005)."}, "notes": ["The bands, and so the gap, were made self-consistent with spin–orbit coupling, with no atom moved.", "The crystal has an inversion, which with time reversal keeps every level twofold, so no band's spins are split.", "Coordinates of k are in the reciprocal axes of the conventional cell.", "The remaining notes are on the crystal's structure and ground state.", "In a crystal of molecules, the gap in r²SCAN+rVV10 was typically 35 to 45% narrower than by G₀W₀ in our tests."], "values": {"r²SCAN_gap_without_the_coupling_eV": 2.9, "r²SCAN_gap_with_the_coupling_eV": 2.9, "valence_top_at": "zone-boundary point k = (0, 0.5, −0.5)", "conduction_bottom_at": "zone-boundary point k = (0.5, 0, 0)", "valence_spin_splitting_meV": 0, "valence_spin_splitting_coefficient_α_eV_Å": 0, "conduction_spin_splitting_meV": 0, "conduction_spin_splitting_coefficient_α_eV_Å": 0}, "structure": {"cell": {"a": 8.443, "b": 9.553, "c": 9.601, "alpha": 103.86, "beta": 90.07, "gamma": 107.44}, "sites": [["C", "2i", 0.0114, 0.2604, 0.3809], ["C", "2i", 0.029, 0.1258, 0.2955], ["C", "2i", 0.0767, 0.9483, 0.8296], ["C", "2i", 0.1104, 0.6815, 0.6554], ["C", "2i", 0.1601, 0.0639, 0.3366], ["C", "2i", 0.198, 0.8911, 0.8689], ["C", "2i", 0.2113, 0.458, 0.9205], ["C", "2i", 0.2153, 0.7588, 0.7797], ["C", "2i", 0.3243, 0.6026, 0.3407], ["C", "2i", 0.3415, 0.5575, 0.1805], ["C", "2i", 0.3396, 0.6823, 0.1083], ["C", "2i", 0.4735, 0.7412, 0.4065], ["C", "2i", 0.4869, 0.8685, 0.3326], ["C", "2i", 0.4899, 0.8196, 0.1686], ["H", "2i", 0.0659, 0.0539, 0.8956], ["H", "2i", 0.0928, 0.3185, 0.4785], ["H", "2i", 0.127, 0.579, 0.5887], ["H", "2i", 0.1308, 0.9438, 0.2831], ["H", "2i", 0.1728, 0.0786, 0.453], ["H", "2i", 0.2242, 0.7121, 0.1303], ["H", "2i", 0.2069, 0.6285, 0.359], ["H", "2i", 0.2809, 0.1238, 0.3046], ["H", "2i", 0.2814, 0.9516, 0.9646], ["H", "2i", 0.3225, 0.5096, 0.3888], ["H", "2i", 0.4135, 0.2932, 0.6046], ["H", "2i", 0.3816, 0.9124, 0.3579], ["H", "2i", 0.3958, 0.2085, 0.8599], ["H", "2i", 0.4004, 0.0365, 0.6253], ["H", "2i", 0.4592, 0.5326, 0.163], ["H", "2i", 0.4624, 0.7802, 0.5216], ["H", "2i", 0.4887, 0.9137, 0.1242], ["O", "2i", 0.406, 0.5892, 0.6952], ["O", "2i", 0.4811, 0.1727, 0.1157], ["N", "2i", 0.3236, 0.6034, 0.9503], ["S", "2i", 0.1114, 0.3494, 0.7661], ["S", "2i", 0.1793, 0.3933, 0.0754], ["S", "2i", 0.3814, 0.6968, 0.8184]], "relaxed_in": "r²SCAN+rVV10", "starting_structure": "a measured one from the Crystallography Open Database"}, "ground_state": {"method": "r²SCAN+rVV10", "program": "dft", "energy_above_hull_meV_per_atom": 175, "magnetic_order": "none"}, "notes_on_the_results": {"notes": ["Without the coupling, neither edge is a threefold level that lies clear of the other bands, so no split-off energy is given.", "The remaining notes are on the crystal's structure and ground state.", "Its volume ends 6% smaller than in the measured structure from which it began. The calculation leaves out thermal and zero-point expansion."]}, "run_times": {"this_property": ["r²SCAN single point, 2 runs (74 atoms): 12 s (18 k-points) and 36 s (64 k-points) on 16 vCPUs (Intel Xeon).", "r²SCAN single point with band energies, 2 runs (74 atoms, 18 k-points): 24 s (bands at 30 k-points) and 41 s (bands at 76 k-points) on 16 vCPUs (Intel Xeon).", "r²SCAN+SOC single point with band energies (74 atoms, 18 k-points, with a search for the band edges over many further k-points): 69 s on 16 vCPUs (Intel Xeon).", "Together these used 49 vCPU-minutes."]}}